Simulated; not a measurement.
{"formula": "LiInSe2", "space_group": "Pna2_1", "property": "point defect", "of": {"defect": "interstitial In"}, "method": {"name": "r²SCAN+rVV10 supercell at one k-point, searched from several starting structures in PBEsol, corrected for its size, and set against HSE06's band edges", "program": "VASP 6.6.1, with our DFT code for the band edges and the permittivity, and pydefect 0.10.1 for the correction"}, "notes": ["Charges from +3 to −1 were calculated, in a supercell of 48 atoms whose images lie 9.9 Å apart. There, at one mean-value k-point, away from Γ, VASP relaxed twelve defect structures with PBEsol, and then, with r²SCAN+rVV10, the best at each charge that the defect held. A relaxation stops, often at its first step in the second functional, once it is predicted to gain under 4 meV more in the first or 8 meV in the second, and that gain is counted. One that runs out of steps may have up to 50 meV left. The size correction (after Kumagai and Oba) uses a static permittivity of 7.5 to 8.4 by axis.", "The remaining notes are on the crystal's structure and ground state.", "The gap in r²SCAN+rVV10 is typically 20 to 30% too narrow, by our tests."], "caution": "Some of these results are doubtful; see the notes after them.", "structure": {"cell": {"a": 7.22, "b": 8.419, "c": 6.824}, "sites": [["Li", "4a", 0.0872, 0.1233, 0], ["In", "4a", 0.0802, 0.6257, 0.0019], ["Se", "4a", 0.0811, 0.6307, 0.3823], ["Se", "4a", 0.0824, 0.121, 0.3722]], "relaxed_in": "r²SCAN+rVV10", "starting_structure": "a calculated one from the Materials Project"}, "values": {"host_band_gap_eV": 2.66, "stable_charges": [3, 2, 1, -1], "transition_levels": [{"charges": "+3/+2", "above_valence_band_eV": 0.78, "below_conduction_band_eV": 1.88}, {"charges": "+2/+1", "above_valence_band_eV": 0.97, "below_conduction_band_eV": 1.68}, {"charges": "+1/-1", "above_valence_band_eV": 2.35, "below_conduction_band_eV": 0.31}], "formation_energy_with_fermi_level_at_valence_band_top_eV": {"+3": -1.75, "+2": -0.97, "+1": 0.0, "0": 2.58, "-1": 4.7}, "formation_energy_with_fermi_level_in_mid_gap_eV": 1.33, "growth_for_these_energies": {"favours_the_defect": "most", "chemical_potentials_from_elements_at_0_K_eV": {"In": 0.0}, "in_equilibrium_with": ["elemental In"]}, "opposite_growth": {"chemical_potentials_from_elements_at_0_K_eV": {"In": -1.97}, "in_equilibrium_with": ["elemental Se", "solid Li₂Se from the Materials Project"], "adds_to_formation_energy_eV": 1.97}, "unpaired_electrons": {"+3": 0, "+2": 1, "+1": 0, "-1": 0}, "capture_of_a_carrier": {"charge_before": 2, "captures": "electron", "zero_phonon_line_eV": 1.68, "relaxation_energy_eV": 0.4, "mean_phonon_energy_meV": 19, "huang_rhys_factor": 20.5, "classical_barrier_to_nonradiative_capture_eV": 1.03, "emission_peak_if_radiative_eV": 1.28, "emission_width_at_300_K_eV": 0.35}}, "ground_state": {"method": "r²SCAN+rVV10", "program": "our DFT code", "energy_above_hull_meV_per_atom": 0, "magnetic_order": "none"}, "notes_on_the_results": {"notes": ["Aligned by the mean electrostatic potential, HSE06's valence-band top lies 0.29 eV below r²SCAN+rVV10's, and its conduction-band bottom 0.19 eV above r²SCAN+rVV10's, whose gap is 2.17 eV with the supercell's settings. Unless it is said below, a deep level stays put while those edges move, so its depth changes by that edge's shift.", "The level (+1/−1) takes more than one electron at once (negative U), and there the charge 0 lies 0.23 eV higher.", "At a charge of +3, it has 6 Se at 2.71 to 2.93 Å, 2 Li at 2.85 to 3.05 Å and 1 In at 3.19 Å. At a charge of +2, with one unpaired electron and 40% of the atoms' spin on one In, it has 3 Li at 2.81 to 3.45 Å, 6 Se at 2.81 to 3.00 Å and 3 In at 3.16 to 3.56 Å. At a charge of +1, it has 3 Li at 2.77 to 3.35 Å, 6 Se at 2.88 to 3.14 Å and 3 In at 3.10 to 3.51 Å. At a charge of −1, it has 1 In at 2.85 Å, 3 Li at 2.88 to 3.25 Å and 5 Se at 2.99 to 3.24 Å, and one Se atom has moved 1.1 Å away from it.", "At a charge of +2 the defect can capture an electron from the conduction-band bottom, which frees 1.68 eV. The atoms then move, by 4.0 amu^½ Å in mass-weighted distance, and give 0.40 eV to phonons, so the emission peaks at 1.28 eV. Of that relaxation, 0.09 eV is the correction for the cell's size, mostly for the ions' polarisation beyond it. The motion and its forces are only those within the cell. By the forces that set off that motion, the phonons' mean energy is 19 meV, and so the Huang–Rhys factor is 20. That makes the band 0.21 eV wide at half its height in the cold, and 0.35 eV at 300 K. The two states' parabolas cross 1.0 eV up, which is the classical barrier to capture without light. Any error in HSE06's gap passes into these energies. Stiff modes rule the phonons' mean energy, so the Huang–Rhys factor is a lower bound. In our tests in GaN, this method's emission peaks were 0.15 to 0.9 eV too low.", "With the Fermi level less than 0.58 eV above the valence-band top its energy is below zero, so it would form until it had pushed the Fermi level back.", "The size correction reaches 2.4 eV, so the energy at a charge of +3 is less sure. The charge +2 is stable by only 0.10 eV, which is within this method's error, so it may not be stable at all. Each charge's spin was chosen at a k-point that splits degenerate levels, and in PBEsol unless another came close there, so a higher one may be the true one. Only its likeliest places were calculated, so a lower one may have been missed. Only the nearest neighbours are listed, so longer bonds may be left out. HSE06 often makes so wide a gap too narrow, by a few tenths of an eV or, in the widest, by over 2 eV, so levels may lie further from one edge or both than is given, and one just inside the true gap may be missed. The edges' error also passes into the formation energies of charged states, and of those with a shallow or localised carrier.", "Another form of this crystal is 1 meV per atom lower, so this one may be unstable to a distortion that this supercell can't hold."], "on_the_method": {"known_error": "This sort of defect wasn't checked systematically, but donors' levels deeper than 0.1 eV were 0.4 eV from measured ones on average, and anion vacancies' 0.6 eV; formation energies were 0.5 eV off for Schottky and Frenkel pairs, nearly all in halides, and a like calculation of neutral oxygen vacancies was 0.8 eV off."}}, "run_times": {"this_property": ["Our DFT code, r²SCAN single point, 2 runs (16 atoms): 13 s (24 k-points) and 29 s (96 k-points) on 4 vCPUs (Intel Xeon 6975P-C).", "Our DFT code, r²SCAN single point with band energies, 3 runs (16 atoms): from 15 s (24 k-points, bands at 4 k-points) to 53 s (54 k-points, bands at 4 k-points) on 4 vCPUs (Intel Xeon), summing to 2.0 min.", "Our DFT code, HSE06 single point (16 atoms, 36 k-points): 1.8 min on 16 vCPUs (AMD EPYC).", "Our DFT code, r²SCAN DFPT Γ-point phonons, permittivity and Born charges with their ground state (16 atoms, 36 k-points, further k-points of its own for the field's response): 73 s on 16 vCPUs (AMD EPYC).", "pydefect, finite-size charge corrections, 16 runs: 2 to 3 s each on 4 vCPUs (Intel Xeon), summing to 35 s.", "Its runs, timed or not, include those on the perfect crystal, and any on an element, but not those behind its hull of competing phases."]}}